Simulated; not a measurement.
{"formula": "Na6PbBr8", "space_group": "Fm-3m", "property": "spin–orbit splittings at the band edges", "method": {"name": "r²SCAN with spin–orbit coupling", "program": "dft", "known_error": "In our tests on 11 semiconductors with no atom heavier than tellurium, r²SCAN's split-off energies were typically 5% under the measured ones (in Carrier and Wei, arXiv:cond-mat/0403409), while its gaps are usually too narrow, and its spin splittings have had only one test against measurement (Sakano et al., arXiv:1205.3005)."}, "notes": ["The bands, and so the gap, were made self-consistent with spin–orbit coupling, with no atom moved.", "The crystal has an inversion, which with time reversal keeps every level twofold, so no band's spins are split.", "The ground state's gap with the coupling is from another run, whose band edges were sought in another way.", "The remaining notes are on the crystal's structure and ground state.", "Without spin–orbit coupling, the gap in r²SCAN+rVV10 of a halide of Tl or Pb is typically about 10% too narrow.", "With spin–orbit coupling a gap in r²SCAN+rVV10 is usually too narrow, so it needn't be nearer the real one than the gap without."], "structure": {"cell": {"a": 11.863}, "sites": [["Na", "24d", 0, 0.25, 0.25], ["Pb", "4a", 0, 0, 0], ["Br", "8c", 0.25, 0.25, 0.25], ["Br", "24e", 0.2538, 0, 0]], "relaxed_in": "r²SCAN+rVV10", "starting_structure": "a calculated one from the Alexandria database"}, "values": {"r²SCAN_gap_without_the_coupling_eV": 4.11, "r²SCAN_gap_with_the_coupling_eV": 3.37, "valence_top_at": "X", "conduction_bottom_at": "Γ", "valence_spin_splitting_meV": 0, "valence_spin_splitting_coefficient_α_eV_Å": 0, "conduction_spin_splitting_meV": 0, "conduction_spin_splitting_coefficient_α_eV_Å": 0}, "ground_state": {"method": "r²SCAN+rVV10", "program": "dft", "energy_above_hull_meV_per_atom": 13, "magnetic_order": "none"}, "notes_on_the_results": {"notes": ["Without the coupling, the conduction edge at L has three levels within 841 meV. With it, the second pair of levels there lies 1.28 eV higher than the first, and the third 1.78 eV higher. The closest fit to one threefold level has a split-off energy of 1.34 eV. That doesn't count as a value, since levels so far apart may be unrelated, and fit by chance.", "Without the coupling, the valence edge isn't a threefold level that lies clear of the other bands, so it gets no split-off energy."]}, "run_times": {"this_property": ["r²SCAN single point, 2 runs (15 atoms): 4 s (3×3×3 k-mesh) and 9 s (5×5×5 k-mesh) on 4 vCPUs (AMD EPYC).", "r²SCAN single point with band energies, 3 runs (15 atoms, 3×3×3 k-mesh): from 6 s (bands at 22 k-points) to 16 s (bands at 21 k-points) on 4 vCPUs (AMD EPYC), summing to 28 s.", "r²SCAN+SOC single point with band energies (15 atoms, 3×3×3 k-mesh, with a search for the band edges over many further k-points): 10 s on 16 vCPUs (AMD EPYC).", "Together these used 5.4 vCPU-minutes."]}}